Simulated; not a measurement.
{"molecule": "Ir(CO)(NO)", "what": "The cross section and rate for the ionisation of carbonyl(nitrosyl)iridium by electrons, with its polarisability, in the gas", "formula": "CIrNO2", "ligands": {"CO": "carbonyl", "NO": "nitrosyl"}, "about": "Each species is calculated as one molecule in vacuum, in its lowest form found. Molecules are chosen to fill series, and some have never been made.", "series": ["The ions of M(CO)(NO), in the gas", "The ions of Ir(CO)L (L neutral), in the gas", "The ions of Ir(CO)ₙ(NO), in the gas"], "method": {"structure": "The lowest form found of the neutral, a singlet, from starts that the learned potential OrbMol-v2 proposed. It was relaxed in ωB97X-D3(BJ), in PySCF.", "cross_section": "The binary-encounter-Bethe (BEB) model of Kim and Rudd (Phys. Rev. A 50, 3954), a formula with no fitted constant, on the binding and kinetic energies of Hartree–Fock orbitals from PySCF 2.15.1. Those are in def2-TZVP. The level with the largest share (91%) of the orbital that ωB97X-D3(BJ)'s ion lacks is moved to ωB97M-V's vertical ionisation energy, as is any that lies above that, and the others keep Hartree–Fock's energies, which are often too deep. The rates depend strongly on those levels, so they're rougher than the peak. It's the total over all the ions that a collision gives, but leaves out excitation followed by autoionisation. Orbitals of like energies are listed together. Atoms beyond Ne have that basis uncontracted, and SBKJC core potentials, after Huo and Kim (Chem. Phys. Lett. 319, 576). Ionisation from those cores is left out.", "on_G₀W₀'s_levels": "The same sum, on ωB97X-D3(BJ)'s orbitals in that basis, with their binding energies from PySCF's G₀W₀ (density-fitted, by analytic continuation), and with no level moved. Each estimates a band of the photoelectron spectrum, without spin–orbit coupling, though beyond about 20 eV a real band often breaks up into satellites. Levels that DFT puts deeper than 40 eV only keep DFT's energies, and are marked so. A level's make-up is Löwdin's, in the free atoms' orbitals.", "dipole_and_polarisability": "ωB97M-V without its VV10 term, in PySCF, with all electrons in x2c-TZVPPall and diffuse functions. The polarisability is the electronic part alone, from the dipole in small static fields."}, "checks_against_measurements": ["On 1 measured peak cross section of a transition metal's compound, BEB on Hartree–Fock's levels is off by 0.30 Å² (2.0%), but that is too few to judge. BEB on G₀W₀'s levels is off by 9.7%.", "The rates, and the cross sections away from the peak, aren't checked.", "On 23 measured first photoelectron bands of transition metals' compounds (mostly closed shells), G₀W₀ is off by a mean of 0.25 eV (2.6%) and at most 0.7 eV, which passes the limit of 5% that was set beforehand. Their deeper levels aren't checked.", "On 16 measured polarisabilities (of hydrides, halides, three metallocenes and OsO4), ωB97M-V is off by a mean of 0.31 Å³ (3.6%), which passes the limit of 6% that was set beforehand, as do its trends. It had no case like this one, so this counts as unchecked."], "doubts": ["Some of these results are doubtful; see the notes after them."], "vertical_ionisation_energy_eV": {"ωB97M-V": 8.73, "PBE0-D3(BJ)": 8.91, "r²SCAN-D4": 8.98, "B2GP-PLYP-D3(BJ)": 9.65, "CCSD(T)": 9.08}, "Hartree–Fock_orbitals_[binding_eV,kinetic_eV,electrons]": [[9.6, 45.5, 2, "moved to the ionisation energy"], [9.9, 56.0, 2], [10.7, 57.5, 2], [11.1, 56.7, 4], [17.6, 52.2, 4], [18.4, 52.8, 4], [19.4, 53.8, 2], [20.5, 67.6, 2], [22.3, 65.8, 2], [26.8, 71.4, 2], [41.1, 77.4, 2], [43.0, 75.7, 2], [66.6, 59.6, 6], [113.9, 45.5, 2], [310.1, 436.2, 2], [429.0, 602.3, 2], [562.1, 794.5, 4]], "BEB_cross_section_Å²": {"10 eV": 0.197, "12 eV": 0.918, "15 eV": 2.25, "20 eV": 4.17, "30 eV": 7.46, "50 eV": 10.4, "70 eV": 11.3, "100 eV": 11.3, "200 eV": 9.47, "500 eV": 5.84, "1000 eV": 3.61}, "its_peak": {"eV": 85, "Å²": 11.4}, "BEB_rate_coefficient_for_Maxwellian_electrons_m³_per_s": {"kT = 2 eV": {"value": 4.3e-16, "with_the_methods'_highest_and_lowest_ionisation_energies": [3.4e-16, 4.3e-16]}, "kT = 3 eV": {"value": 3e-15, "with_the_methods'_highest_and_lowest_ionisation_energies": [2.5e-15, 3e-15]}, "kT = 5 eV": {"value": 1.7e-14, "with_the_methods'_highest_and_lowest_ionisation_energies": [1.5e-14, 1.7e-14]}, "kT = 10 eV": {"value": 7.9e-14, "with_the_methods'_highest_and_lowest_ionisation_energies": [7.5e-14, 7.9e-14]}}, "on_G₀W₀'s_levels": {"G₀W₀_levels_[binding_eV,kinetic_eV,electrons,make-up]": [[8.7, 47.4, 2, "67% Ir 5d"], [9.3, 55.7, 4, "66% Ir 5d"], [10.1, 57.9, 2, "66% Ir 5d, 23% O 2p"], [10.3, 58.7, 2, "68% Ir 5d, 27% O 2p"], [15.7, 52.8, 4, "62% O 2p, 30% C 2p"], [16.2, 57.5, 2, "41% O 2p"], [16.9, 53.0, 2, "46% N 2p, 46% O 2p"], [16.9, 54.9, 2, "46% O 2p, 40% N 2p"], [18.0, 69.2, 2, "48% O 2p"], [19.1, 63.1, 2, "33% O 2p, 28% C 2s"], [23.0, 71.8, 2, "36% N 2s"], [34.6, 78.5, 2, "57% O 2s"], [36.8, 76.9, 2, "46% O 2s, 27% N 2s"], [59.4, 60.5, 4, "100% Ir 5p", "DFT's"], [60.5, 59.8, 2, "97% Ir 5p", "DFT's"], [102.9, 46.7, 2, "97% Ir 5s", "DFT's"], [283.2, 435.4, 2, "99% C 1s", "DFT's"], [397.4, 601.5, 2, "100% N 1s", "DFT's"], [525.4, 793.7, 4, "100% O 1s", "DFT's"]], "BEB_cross_section_Å²": {"10 eV": 0.333, "12 eV": 1.39, "15 eV": 2.87, "20 eV": 5.34, "30 eV": 9.09, "50 eV": 12.3, "70 eV": 13.1, "100 eV": 13.0, "200 eV": 10.8, "500 eV": 6.59, "1000 eV": 4.06}, "its_peak": {"eV": 81, "Å²": 13.2}, "BEB_rate_coefficient_for_Maxwellian_electrons_m³_per_s": {"kT = 2 eV": 6.1e-16, "kT = 3 eV": 4e-15, "kT = 5 eV": 2.1e-14, "kT = 10 eV": 9.7e-14}, "agreement": "Its first level, at 8.72 eV, is 2% below ωB97M-V's vertical ionisation energy without its spin–orbit shift. Its peak is 16% above that on Hartree–Fock's levels, and its rate at kT = 3 eV is 35% above theirs."}, "in_ωB97M-V": {"dipole_moment_D": 1.96, "mean_polarisability_Å³": 10.8}, "atoms_in_ωB97X-D3(BJ)_Å": "Ir 0.000 0.000 0.000; C -1.031 -1.118 -1.064; O -1.810 -1.794 -1.558; N -0.571 0.555 1.544; O -1.364 0.608 2.382", "notes_on_the_results": {"doubts": ["The double hybrid lies 0.66 eV outside the other functionals' range for the vertical ionisation energy. Either side may be wrong, as where one determinant describes a species badly.", "In the reference determinant of B2GP-PLYP-D3(BJ), Ir(CO)(NO)⁺ at the neutral's structure is a mixture of spins (⟨S²⟩ is 1.10, against 0.75 for a pure doublet), which makes B2GP-PLYP-D3(BJ) less sure."]}, "run_times": ["ωB97X-D3(BJ) relaxations of a neutral species, with its vibrations, and its single points in four functionals and with spin–orbit coupling, and its ions at that structure, its Hartree–Fock orbitals and its dipole in small fields, in PySCF (5 atoms): 717 s on 4 vCPUs (AMD EPYC).", "ωB97X-D3(BJ) single points of a neutral and its cation, with the neutral's Hartree–Fock orbitals and G0W0 levels, in PySCF (5 atoms): 41 s on 4 vCPUs (AMD EPYC)."]}